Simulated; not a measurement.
{"step": "MoO(OH)Cl2* → MoOCl2* + OH*", "face": "Mo(111)", "about": "Part of a network of reactions for the thermal atomic layer deposition of Mo on itself. The slab was cut from the crystal at rev-vdW-DF2's lattice (a = 3.149 Å), and is 9.7 Å thick, with its lowest 50% of atoms held. In rev-vdW-DF2 its surface energy is 8% above that of the lowest face that was tried, (110). In rev-vdW-DF2's tests of this slab with Cl, CO and an adatom, a finer k-mesh than the energies' moved an energy of adsorption by up to 0.03 eV (1.5%), a wider cell (where the site was the same) by 0.010 eV (0.6%), and more held layers by 0.06 eV (3.7%), where the percentages are of those energies' mean size.", "method": "Plane-wave PAW DFT in our DFT code. rev-vdW-DF2 made the structures and vibrations, from starts that learned potentials proposed, and r²SCAN+rVV10, optB88-vdW and RPBE are single points on those structures. optB88-vdW is close kin to rev-vdW-DF2, so their agreement shows little, and RPBE has no dispersion, so it binds large fragments too weakly. A star marks what is adsorbed. Each fragment is alone in its cell on a clean face, where a film that grows is crowded and rough. Energies are electronic, with no zero-point energy unless they say so. The slab is Mo84, with its lowest 42 atoms held, in a cell of 1.20 nm² by 25 Å, with a dipole correction. Its k-mesh is 2×2 shifted for structures and 3×3 shifted for energies, which are extrapolated from a Gaussian smearing of 0.2 eV. Each energy had a search for lower electronic states. rev-vdW-DF2's also tested for a magnet, and the other methods have spin only where it found one. Wavenumbers are with the slab held still, so by the reduced mass the stretch of a bond to one of its atoms is too low, by up to about half where that atom is much the lighter. Reactants and products are each at their lowest found, and apart, from runs that aren't among those timed here. Atoms count as bonded within 1.22 times the sum of their covalent radii plus 0.1 Å, and hollows of different stacking aren't told apart.", "search": "The learned potential PET-MAD began 18 scans and 40 guesses with the bonds half made, and refined the lowest, which it also tried at 24 other places. Another learned potential climbed from 32 copies of the lowest tops. DFT tried 3 of the lowest paths, and a lower one may exist. Moves between sites and conformers are taken to be faster than the step. One calculator jumped between all these structures, which is the likely cause of any warning on its trajectory's energy.", "known_errors": ["Against 15 barriers of small molecules on Ru, Rh, Ir and NiAl, derived from measurements (three are those of functionals that match molecular beams, one of them RPBE), the mean absolute error was 0.41 eV (46% of the mean size) in rev-vdW-DF2, 0.50 (55%) in r²SCAN+rVV10, 0.35 (39%) in optB88-vdW and 0.16 (18%) in RPBE. On average rev-vdW-DF2 put the 7 from the gas 0.56 eV (77%) too low, the 5 splittings on the surface 0.29 eV (31%) too low and the 3 recombinations 0.28 eV (22%) too high. In rev-vdW-DF2, 29 differences between them of over 0.2 eV (0.87 on average) were 58% off, and 86% had the right sign. So rev-vdW-DF2 missed our pass mark (0.2 eV and 25%, with differences under 50% off and 85% right in sign). RPBE met it. Trends between faces are barely tested. No measured case had a halogen, a precursor or a large ligand, or was on Mo or a silicide.", "In all 26 whole reactions that were checked against tabulated enthalpies (of metal halides, carbonyls and RuO₄), all four methods put the way from the gaseous precursor to the film too far uphill, by a mean 1.6 to 1.9 eV a molecule (47% to 57% of the mean size). Their spread doesn't show this error, and how it's shared among the steps is unknown.", "A random 162 steps were searched again on PET-MAD alone, about three times as hard and from another seed. In rev-vdW-DF2 its top was over 0.1 eV lower (about 14% of a typical barrier) in 24, and that much higher in 11. Only 10 of the lower ones were converged saddles that lead to the products, and those were at most 0.5 eV lower.", "As a test of the program alone, VASP made r²SCAN+rVV10 single points on the same structures for 1099 steps of smaller fragments without spin. Its barriers differed from our DFT code's by a mean 0.004 eV (0.6% of their mean size), and by at most 0.03."], "outcome": "The top is a saddle that was converged on DFT's forces, with a negative curvature along its mode. DFT relaxations from its two sides gave the structures before and after it. Those could stop at 0.05 eV/Å, so either may be a shelf and no true minimum.", "top_above_the_reactants_eV": {"rev-vdW-DF2": 0.46, "r²SCAN+rVV10": 0.52, "optB88-vdW": 0.41, "RPBE": 0.31, "range": "0.21 eV, 49% of their mean size (0.11 eV without RPBE)"}, "reaction_energy_eV": {"rev-vdW-DF2": -0.08, "r²SCAN+rVV10": -0.05, "optB88-vdW": -0.13, "RPBE": -0.36, "range": "0.31 eV, 200% of their mean size (0.08 eV without RPBE)", "signs": "agree"}, "rates": {"about": "By transition-state theory, at kT/h over the highest in free energy of the top and the two sides, with no tunnelling, diffusion or count of equivalent paths. Where two fragments meet, a constant is per site, and is to be multiplied by both coverages. The adsorbate's atoms vibrate harmonically on a rigid slab, with imaginary modes and those under 50 cm⁻¹ raised to that, which understates the entropy of what is loosely bound.", "°C": [200, 300, 400], "forward": {"rev-vdW-DF2_zero_point_change_to_the_top_eV": -0.04, "rev-vdW-DF2_prefactor_over_the_top_at_300_°C_per_s": "1.7e+13", "log10_rate_constant_per_s": {"rev-vdW-DF2": [8.7, 9.5, 10.1], "r²SCAN+rVV10": [8.1, 9.1, 9.7], "optB88-vdW": [9.3, 10.0, 10.5], "RPBE": [10.3, 10.8, 11.3], "range": [2.2, 1.7, 1.6], "range_without_RPBE": [1.2, 0.9, 0.8]}}, "backward": {"rev-vdW-DF2_zero_point_change_to_the_top_eV": -0.03, "rev-vdW-DF2_prefactor_over_the_top_at_300_°C_per_s": "4.6e+12", "log10_rate_constant_per_s": {"rev-vdW-DF2": [7.1, 8.1, 8.8], "r²SCAN+rVV10": [6.8, 7.9, 8.6], "optB88-vdW": [7.1, 8.1, 8.8], "RPBE": [5.7, 7.0, 7.8], "range": [1.4, 1.1, 1.0], "range_without_RPBE": [0.3, 0.2, 0.2]}}}, "in_rev-vdW-DF2": {"apart": {"MoO(OH)Cl2*": "Mo to 7 Mo; Cl to 2 Mo (×2); O to 1 Mo; O to 2 Mo", "MoOCl2*": "Mo to 7 Mo; Cl to 1 Mo (×2); O to 2 Mo", "OH*": "O to 2 Mo"}, "along_the_path": {"before": {"eV_against_the_top_on_the_structures_mesh": -0.1, "parting_Mo1–O4_Å": 2.26, "bonded": "Mo to 7 Mo; Cl to 1 Mo (×2); O to 2 Mo (×2)"}, "top": {"eV_against_the_top_on_the_structures_mesh": 0.0, "parting_Mo1–O4_Å": 2.61, "bonded": "Mo to 7 Mo; Cl to 1 Mo (×2); O to 2 Mo (×2)"}, "after": {"eV_against_the_top_on_the_structures_mesh": -0.61, "parting_Mo1–O4_Å": 3.69, "bonded": "Mo to 7 Mo; Cl to 1 Mo (×2); O to 2 Mo (×2)"}}, "at_the_top": {"bonds_to_the_slab_Å": {"Mo1–Mo(s)": [2.54, 2.71, 2.79, 2.89, 3.0, 3.11, 3.16], "Cl2–Mo(s)": [2.43], "Cl3–Mo(s)": [2.4], "O4–Mo(s)": [2.17, 2.17], "O6–Mo(s)": [2.05, 2.08]}, "own_bonds_Å": {"Mo1–Cl2": 2.49, "Mo1–Cl3": 2.55, "O4–H5": 0.97, "Mo1–O6": 1.99}, "bader_charge_e": -1.96, "bader_charges_e": {"Mo1": 0.87, "Cl2": -0.59, "Cl3": -0.56, "O4": -1.21, "H5": 0.57, "O6": -1.05}, "work_function_eV": {"clean": 4.27, "with_it": 4.43}, "d_band_centre_of_the_bonded_atoms_when_clean_eV": -0.17, "largest_move_of_a_slab_atom_Å": 0.22, "wavenumbers_cm-1": "311i 65 83 112 124 169 174 179 204 251 275 283 346 413 435 514 598 3649", "structure_Å": "Mo1 0.00 0.00 1.04; Cl2 -1.23 -1.63 2.45; Cl3 2.02 -0.50 2.51; O4 -2.27 1.24 1.38; H5 -2.45 0.99 2.30; O6 0.61 1.88 1.24; Mo(s) -0.11 -0.04 -1.50; Mo(s) 0.74 -2.47 -0.70; Mo(s) 1.61 1.94 -0.58; Mo(s) -2.67 0.44 -0.60; Mo(s) -1.79 -2.08 0.13; Mo(s) 2.49 -0.64 0.16; Mo(s) -1.00 2.43 0.09"}}, "run_times": ["a search for a fragment's poses with the learned potential PET-MAD (90 atoms): 750 s on 16 vCPUs (AMD EPYC).", "a search for a step's saddles with the learned potential PET-MAD (90 atoms): 1,184 s on 16 vCPUs (AMD EPYC).", "rev-vdW-DF2 search for a saddle and its ends in our DFT code, with the learned potential PET-MAD choosing the steps (90 atoms): 1,615 s on 16 vCPUs (Intel Xeon).", "rev-vdW-DF2 relaxation of a slab in our DFT code (84 atoms): 71 s on 16 vCPUs (Intel Xeon).", "rev-vdW-DF2 single point on a slab in our DFT code, with a search for lower electronic states, 3 runs (84 to 90 atoms): 55 to 929 s each on 16 vCPUs (AMD EPYC, Intel Xeon).", "r²SCAN+rVV10 single point on a slab in our DFT code, with a search for lower electronic states, 2 runs (84 to 90 atoms): 183 to 213 s each on 16 vCPUs (AMD EPYC).", "optB88-vdW single point on a slab in our DFT code, with a search for lower electronic states, 2 runs (84 to 90 atoms): 81 to 83 s each on 16 vCPUs (AMD EPYC, Intel Xeon).", "RPBE single point on a slab in our DFT code, with a search for lower electronic states, 2 runs (84 to 90 atoms): 121 to 168 s each on 16 vCPUs (Intel Xeon).", "searches for saddles and their ends with a learned potential, and not DFT (90 atoms): 41 s on one shared H100.", "rev-vdW-DF2 force constants of an adsorbate by finite differences in our DFT code (90 atoms): 942 s on 16 vCPUs (Intel Xeon)."]}